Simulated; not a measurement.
{"material": "amorphous SiO₂/largely crystalline HfO₂ with an oxide layer of 50% Mo and 50% Yb", "family": "dipole layers between amorphous silica and largely crystalline hafnia", "design": {"dopant": "Yb", "codopant": "Mo", "share": 50}, "added_cations_1e14_per_cm2": {"Mo": 3.63, "Yb": 3.63}, "method": "Learned potentials made this structure. NEP89 quenched the two films, and PET-MAD relaxed them, and then, with every mass set to 25 u, melted the middle of the stack at 5000 K, held it at 3200 K for 4.5 ps, cooled it to 1400 K in 9 ps and then to 100 K, and relaxed it. r²SCAN in VASP at 420 eV (PAW, Γ point, dipole correction) then relaxed it for up to 12 steps, towards 0.12 eV/Å. Atoms tagged 0 stayed where the potentials put them, and those tagged 2 moved as one body. A threshold shift is the vacuum step of a blank, which is the same stack with a layer of HfO₂, less this stack's. The learned potential is poor for open 4f shells, so it melted Lu in place of Yb, and only the DFT relaxation tells the two apart. There Yb is trivalent, with its 4f electrons held in the core, so their levels are left out of the gap. Our DFT code has no PAW file of Eu, Gd or Yb with 4f in the core, so VASP calculated these cells. The undoped ones are our DFT code's.", "check_against_measurements": "This method missed its check: for six elements, differences between mean shifts were 0.32 V off, where 0.25 was allowed and predicting no change gives 0.44. That supports a large change's direction, and not its size. The other quantities are unchecked. No measured shift was compared for Mo. No measured shift was compared for Yb.", "limits": "There is no silicon channel, gate metal or fixed charge, and the layer was put at the interface by hand. The potentials have no explicit long-range electrostatics. PET-MAD's energies favour large dipoles more than r²SCAN's do, so it probably exaggerates differences between layers. The slab's free faces can set its gap. The melt's height is fixed by an assumed volume for each oxide, which the added thickness mostly repeats.", "note": "This is one small glass. Its step scatters from glass to glass by 0.6 to 1.2 V, depending on the layer, so only the mean of many is a prediction. A state's shares are of its weight inside VASP's PAW spheres, and another division would give other shares.", "zero_of_the_shifts": "The blank only adds HfO₂ to HfO₂, which should shift nothing, yet its vacuum step lies 0.26 ± 0.05 V from that of the stack with no layer, for an unknown cause. So the zero of these shifts is unsure by about that much, and those from the blank were mostly more negative than the measured ones. This layer's mean shift is negative from the blank and positive from the stack with no layer, so the calculation doesn't show which way it moves a threshold.", "threshold_shift_of_all_cells_V": {"mean": -0.118, "standard_error": 0.078, "cells": 128, "mean_from_the_stack_with_no_layer": 0.147}, "r2SCAN": {"vacuum_step_hafnia_less_silica_eV": -0.765, "slab_gap_eV": 2.367, "highest_filled_state_shares": {"Si": 0.0, "O": 0.85, "Hf": 0.06, "Mo": 0.0, "Yb": 0.09}, "lowest_empty_state_shares": {"Si": 0.01, "O": 0.25, "Hf": 0.03, "Mo": 0.69, "Yb": 0.02}, "threshold_shift_V": -0.608, "largest_force_left_eV_per_angstrom": 0.209, "dopants": {"Mo": {"effective_coordination_number": 4.0, "oxygen_bond_angstrom": 1.783, "share_of_its_oxygens_on_Si": 0.12, "share_of_its_oxygens_on_Hf": 0.38}, "Yb": {"effective_coordination_number": 5.29, "oxygen_bond_angstrom": 2.171, "share_of_its_oxygens_on_Si": 0.09, "share_of_its_oxygens_on_Hf": 0.73}}, "Si_O_Si_bridges": 45, "oxygens_on_one_Si": 6, "O_O_bonds": 0}, "structure_from_the_learned_potentials": {"cell_angstrom": [10.5, 10.5, 30.0], "elements": "Si Si Si O Si O Si O O O O Si Si Si Si O O Si O Si Si O O Si O Si O O Si O O Si O Si O Si Si O Si Si Si O O O O O O O O Si O O O O Si O O O O O O O O O O O O O O O O O O Hf Hf O O O O O O O O O Hf O O O O O O O O Hf O O O Hf O Hf O O Hf O Hf Hf Hf O O O Hf O O Hf Hf O O Hf O O Hf Hf O O O Hf Hf O O Hf Hf O Hf O O O O Hf Hf O O Hf O O O O O O O Mo O Yb O O O O O Yb Yb Mo O O O Yb O Mo Mo O O O", "tags": "10111100011101110101110110100110100001000111000001010100100100000101011121111211211122212221211122121122112222222211222211212111121121211212122111111111111111111111111111", "positions_angstrom": [[2.96, 6.61, 11.562], [4.583, 10.281, 6.261], [5.78, 5.708, 11.218], [8.875, 1.049, 9.984], [9.39, 8.893, 11.954], [8.241, 3.827, 10.246], [7.96, 3.932, 8.646], [3.571, 0.845, 5.503], [2.392, 4.998, 7.765], [1.516, 2.78, 11.809], [5.899, 6.656, 9.89], [8.588, 5.073, 11.228], [2.43, 1.911, 6.02], [2.65, 1.6, 11.496], [5.259, 2.615, 10.615], [2.757, 0.996, 9.978], [4.439, 0.126, 7.864], [0.965, 4.195, 12.445], [9.932, 1.533, 7.519], [7.398, 1.631, 14.216], [7.904, 0.928, 11.309], [4.506, 6.314, 12.055], [4.771, 2.489, 9.041], [1.768, 9.404, 12.86], [5.506, 4.18, 10.804], [3.667, 1.329, 8.665], [3.038, 6.555, 9.94], [2.744, 3.464, 5.591], [8.448, 7.494, 6.817], [8.886, 7.732, 12.903], [5.653, 1.723, 16.924], [3.612, 7.319, 6.548], [0.876, 4.096, 14.109], [7.721, 10.218, 6.079], [0.664, 5.128, 5.899], [2.115, 6.365, 8.596], [6.062, 6.389, 8.286], [8.184, 1.627, 12.793], [2.249, 4.91, 6.14], [8.604, 1.15, 8.373], [9.87, 1.815, 5.915], [0.886, 5.037, 16.965], [10.056, 8.473, 10.518], [8.79, 6.287, 10.201], [9.361, 3.34, 5.578], [0.924, 1.578, 5.45], [7.606, 2.42, 8.188], [9.434, 7.773, 8.095], [8.337, 8.736, 5.777], [9.873, 7.242, 9.522], [4.711, 6.505, 7.426], [4.102, 2.272, 11.709], [7.852, 10.403, 7.692], [8.094, 9.866, 11.688], [9.651, 4.77, 6.321], [9.295, 4.494, 7.894], [0.663, 6.332, 9.262], [6.132, 10.405, 5.734], [3.072, 6.178, 5.492], [9.917, 4.625, 12.065], [4.128, 8.732, 5.961], [7.008, 7.414, 7.511], [8.808, 6.131, 5.987], [6.715, 4.896, 8.276], [2.352, 7.602, 7.557], [0.189, 9.641, 12.608], [8.712, 0.802, 5.336], [2.405, 8.037, 12.174], [2.51, 1.845, 7.647], [6.454, 1.536, 10.881], [7.224, 5.538, 12.033], [1.97, 5.421, 12.104], [8.712, 1.658, 24.591], [3.38, 7.036, 20.56], [8.536, 10.379, 20.471], [9.879, 5.115, 20.96], [4.627, 10.413, 19.01], [8.682, 3.409, 22.636], [7.298, 8.752, 20.708], [0.762, 1.451, 14.337], [1.028, 8.644, 24.664], [4.679, 8.684, 20.976], [1.816, 3.774, 19.434], [8.525, 5.252, 15.986], [4.837, 5.146, 23.121], [8.716, 8.65, 24.6], [8.68, 10.398, 22.644], [8.059, 8.431, 16.235], [5.957, 3.4, 22.824], [3.467, 1.651, 24.603], [8.685, 6.908, 22.635], [4.679, 1.613, 20.97], [0.712, 6.903, 22.835], [3.373, 3.278, 20.552], [3.304, 0.741, 15.566], [9.829, 8.686, 20.968], [3.468, 8.642, 24.591], [7.426, 6.9, 24.217], [2.174, 1.654, 20.807], [10.092, 5.154, 23.122], [4.644, 3.271, 19.014], [10.386, 6.446, 14.938], [7.421, 3.404, 24.217], [3.433, 6.88, 22.643], [8.394, 6.924, 20.444], [3.189, 10.42, 20.507], [10.092, 8.649, 23.134], [3.427, 10.403, 22.646], [3.428, 3.391, 22.637], [3.466, 5.137, 24.597], [10.093, 1.652, 23.129], [1.026, 1.652, 24.659], [1.023, 5.152, 24.655], [7.424, 10.402, 24.225], [5.866, 8.673, 19.259], [9.739, 3.448, 18.9], [0.705, 3.402, 22.838], [2.177, 10.398, 24.234], [6.277, 8.647, 24.648], [0.706, 10.399, 22.851], [5.818, 1.61, 19.175], [8.56, 10.063, 16.989], [6.271, 5.151, 24.646], [1.765, 10.363, 19.08], [8.713, 5.158, 24.588], [0.368, 5.166, 19.172], [7.578, 3.531, 16.555], [4.525, 7.1, 18.919], [9.711, 10.177, 18.768], [2.176, 6.894, 24.228], [0.749, 8.578, 19.305], [2.151, 8.67, 20.828], [4.836, 1.651, 23.126], [5.355, 9.483, 16.304], [6.274, 1.657, 24.65], [9.814, 1.6, 20.927], [7.312, 1.6, 20.557], [4.844, 8.646, 23.124], [8.452, 3.351, 20.439], [5.952, 10.401, 22.84], [7.042, 7.038, 18.9], [2.176, 3.398, 24.225], [5.958, 6.896, 22.826], [4.342, 5.173, 20.913], [5.899, 4.833, 16.78], [7.339, 5.066, 20.537], [10.393, 9.978, 16.037], [8.002, 0.967, 15.606], [7.204, 3.192, 18.532], [5.05, 0.552, 15.731], [1.958, 9.266, 14.489], [8.188, 7.068, 14.717], [1.736, 6.53, 19.642], [5.926, 0.82, 14.109], [9.585, 3.135, 16.046], [1.227, 1.668, 17.009], [1.365, 8.18, 17.49], [0.735, 1.753, 19.237], [5.778, 5.23, 19.05], [10.389, 4.677, 15.576], [6.111, 6.487, 14.482], [7.167, 10.332, 18.573], [3.482, 6.437, 15.726], [1.646, 7.516, 15.689], [2.504, 0.28, 12.416], [1.276, 0.559, 15.654], [4.926, 5.483, 15.314], [9.764, 6.923, 18.981], [7.062, 3.135, 14.676], [4.402, 4.187, 14.366]]}, "structure_after_r2SCAN": {"cell_angstrom": [10.5, 10.5, 30.0], "elements": "Si Si Si O Si O Si O O O O Si Si Si Si O O Si O Si Si O O Si O Si O O Si O O Si O Si O Si Si O Si Si Si O O O O O O O O Si O O O O Si O O O O O O O O O O O O O O O O O O Hf Hf O O O O O O O O O Hf O O O O O O O O Hf O O O Hf O Hf O O Hf O Hf Hf Hf O O O Hf O O Hf Hf O O Hf O O Hf Hf O O O Hf Hf O O Hf Hf O Hf O O O O Hf Hf O O Hf O O O O O O O Mo O Yb O O O O O Yb Yb Mo O O O Yb O Mo Mo O O O", "tags": "10111100011101110101110110100110100001000111000001010100100100000101011121111211211122212221211122121122112222222211222211212111121121211212122111111111111111111111111111", "positions_angstrom": [[3.004, 6.596, 11.516], [4.583, 10.281, 6.261], [5.814, 5.7, 11.214], [8.922, 1.033, 9.957], [9.451, 8.889, 11.935], [8.272, 3.834, 10.236], [7.96, 3.932, 8.646], [3.571, 0.845, 5.503], [2.392, 4.998, 7.765], [1.55, 2.765, 11.746], [5.926, 6.659, 9.888], [8.624, 5.077, 11.222], [2.43, 1.911, 6.02], [2.682, 1.581, 11.475], [5.293, 2.608, 10.612], [2.766, 0.978, 9.96], [4.439, 0.126, 7.864], [1.017, 4.18, 12.38], [9.932, 1.533, 7.519], [7.637, 1.586, 14.148], [7.968, 0.911, 11.28], [4.539, 6.323, 12.035], [4.771, 2.489, 9.041], [1.833, 9.376, 12.816], [5.521, 4.177, 10.789], [3.667, 1.329, 8.665], [3.083, 6.544, 9.898], [2.744, 3.464, 5.591], [8.448, 7.494, 6.817], [8.964, 7.695, 12.85], [5.987, 1.682, 16.835], [3.612, 7.319, 6.548], [0.993, 4.074, 14.034], [7.721, 10.218, 6.079], [0.664, 5.128, 5.899], [2.115, 6.365, 8.596], [6.062, 6.389, 8.286], [8.396, 1.607, 12.715], [2.249, 4.91, 6.14], [8.604, 1.15, 8.373], [9.87, 1.815, 5.915], [1.158, 5.092, 16.864], [10.112, 8.496, 10.492], [8.811, 6.303, 10.205], [9.361, 3.34, 5.578], [0.924, 1.578, 5.45], [7.606, 2.42, 8.188], [9.434, 7.773, 8.095], [8.337, 8.736, 5.777], [9.891, 7.253, 9.519], [4.711, 6.505, 7.426], [4.14, 2.239, 11.698], [7.852, 10.403, 7.692], [8.139, 9.842, 11.66], [9.651, 4.77, 6.321], [9.295, 4.494, 7.894], [0.672, 6.33, 9.267], [6.132, 10.405, 5.734], [3.072, 6.178, 5.492], [9.966, 4.62, 12.032], [4.128, 8.732, 5.961], [7.008, 7.414, 7.511], [8.808, 6.131, 5.987], [6.715, 4.896, 8.276], [2.352, 7.602, 7.557], [0.243, 9.623, 12.617], [8.712, 0.802, 5.336], [2.431, 8.018, 12.09], [2.51, 1.845, 7.647], [6.517, 1.555, 10.894], [7.254, 5.521, 12.017], [2.019, 5.401, 12.031], [9.142, 1.644, 24.45], [3.792, 7.025, 20.426], [8.948, 10.378, 20.373], [10.302, 5.124, 20.844], [5.04, 10.4, 18.909], [9.112, 3.395, 22.496], [7.728, 8.743, 20.56], [1.198, 1.479, 14.286], [1.457, 8.63, 24.524], [5.11, 8.65, 20.847], [2.234, 3.795, 19.351], [8.715, 5.191, 15.863], [5.266, 5.132, 22.98], [9.145, 8.636, 24.46], [9.109, 10.383, 22.504], [8.428, 8.467, 16.231], [6.386, 3.386, 22.684], [3.896, 1.637, 24.462], [9.114, 6.894, 22.494], [5.11, 1.6, 20.857], [1.142, 6.889, 22.694], [3.798, 3.27, 20.428], [3.664, 0.534, 15.532], [10.256, 8.676, 20.841], [3.897, 8.627, 24.45], [7.856, 6.885, 24.076], [2.62, 1.647, 20.674], [10.522, 5.14, 22.981], [5.064, 3.241, 18.905], [10.562, 6.441, 14.869], [7.85, 3.39, 24.076], [3.862, 6.866, 22.502], [8.812, 6.91, 20.315], [3.607, 10.405, 20.386], [10.522, 8.635, 22.993], [3.856, 10.389, 22.505], [3.857, 3.377, 22.496], [3.895, 5.123, 24.456], [10.522, 1.638, 22.988], [1.455, 1.638, 24.518], [1.452, 5.138, 24.514], [7.853, 10.387, 24.084], [6.279, 8.653, 19.134], [10.168, 3.443, 18.828], [1.134, 3.388, 22.698], [2.606, 10.384, 24.093], [6.706, 8.633, 24.508], [1.135, 10.385, 22.71], [6.23, 1.591, 19.094], [8.924, 10.112, 16.942], [6.701, 5.136, 24.505], [2.169, 10.35, 18.987], [9.142, 5.144, 24.447], [0.787, 5.161, 19.062], [7.806, 3.437, 16.432], [4.939, 7.097, 18.795], [10.104, 10.193, 18.672], [2.605, 6.88, 24.087], [1.16, 8.57, 19.207], [2.59, 8.655, 20.7], [5.265, 1.637, 22.986], [5.778, 9.375, 16.375], [6.703, 1.643, 24.509], [10.237, 1.582, 20.823], [7.742, 1.599, 20.45], [5.273, 8.631, 22.983], [8.876, 3.342, 20.336], [6.381, 10.387, 22.699], [7.45, 7.015, 18.795], [2.606, 3.384, 24.085], [6.388, 6.882, 22.685], [4.762, 5.166, 20.774], [6.148, 4.768, 16.68], [7.771, 5.043, 20.398], [10.684, 10.089, 15.955], [8.287, 0.989, 15.547], [7.604, 3.159, 18.411], [5.416, 0.41, 15.722], [2.132, 9.202, 14.412], [8.417, 7.069, 14.738], [2.145, 6.554, 19.486], [6.238, 0.652, 14.069], [9.828, 3.113, 16.075], [1.648, 1.707, 16.939], [1.686, 8.273, 17.343], [1.156, 1.756, 19.148], [6.175, 5.218, 18.946], [10.58, 4.666, 15.534], [6.323, 6.583, 14.472], [7.557, 10.361, 18.495], [3.717, 6.383, 15.689], [1.868, 7.428, 15.609], [2.562, 0.239, 12.352], [1.645, 0.558, 15.617], [5.181, 5.48, 15.244], [10.167, 6.904, 18.858], [7.253, 3.086, 14.558], [4.698, 4.247, 14.19]]}, "run_times": ["melt and quench of 2 cells with the learned potential PET-MAD, 64 runs (170 atoms): 2,215 to 4,688 s each on 4 vCPUs (AMD EPYC, Intel Xeon).", "r²SCAN relaxation in VASP, 128 runs (170 atoms): 1,305 to 7,396 s each on 16 vCPUs (AMD EPYC, Intel Xeon).", "HSE06 single point in VASP, 4 runs (170 atoms): 1,923 to 3,424 s each on 16 vCPUs (AMD EPYC, Intel Xeon)."]}